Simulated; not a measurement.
{"formula": "NaBr", "space_group": "Fm-3m", "property": "the optical frequencies, with the atoms that move in each", "method": {"name": "lattice dynamics at Γ, starting from the crystal as relaxed in AM05", "program": "VASP 6.6.1", "run_in": "AM05", "as_run": ["VASP calculated the vibrations at Γ from displacements in AM05, for the relaxed crystal."], "in_general": "The harmonic frequencies at the zone centre of the primitive cell are calculated in the ground state's own method and magnetic order, for a metal or an insulator. They leave out the longitudinal shift, anharmonicity and the rest of the zone, so they can't show that a crystal is stable. Against 15 or more crystals' measurements, r²SCAN's and HSE06's highest frequency was typically 2 or 3% off, more if soft. Our DFT code gives the force constants, or VASP the forces on displaced atoms, from which our own scripts take them. The scripts impose the crystal's symmetry and the acoustic sum rule, and find the modes."}, "notes": ["VASP calculated the vibrations at Γ from displacements in AM05, for the relaxed crystal."], "structure": {"cell": {"a": 6.016}, "sites": [["Na", "4a", 0, 0, 0], ["Br", "4b", 0.5, 0.5, 0.5]], "relaxed_in": "AM05", "starting_structure": "a measured one from the Crystallography Open Database"}, "values": {"lowest_optical_vibration_at_Γ_in_cm⁻¹": 122, "highest_vibration_at_Γ_without_the_longitudinal_shift_in_cm⁻¹": 122}, "notes_on_the_results": {"notes": ["Optical vibrations at Γ in cm⁻¹: 122 (×3). Its kinetic energy is 78% Na and 22% Br. In a polar crystal these are the transverse frequencies.", "Each element's frequency in cm⁻¹, if one of its atoms moved in every primitive cell, all in step, with the other atoms held, as a root mean square over sites and directions: Na 107 and Br 58. The root mean square of all the frequencies at Γ, with the three acoustic ones as zero, is 86 cm⁻¹."]}, "run_times": {"this_calculation": ["VASP, AM05 forces in one displaced cell for Γ phonons, 2 runs (2 atoms, 6×6×6 k-mesh): 12 to 14 s each on 16 vCPUs."]}}